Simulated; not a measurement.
{"formula": "Ba3PdAl10O20", "space_group": "C2/m", "property": "electronic permittivity and Born charges", "method": {"name": "HSE06 perturbation theory, with the ions held, on the structure from r²SCAN", "program": "dft", "known_error": "In our tests of HSE06 on 19 crystals without moments, the electronic permittivity was typically 2% from the measured one, and at worst 35% too low."}, "notes": ["The indices and the reflectance, at normal incidence, hold well below the gap and above the vibrations, and the polarisability is by Clausius and Mossotti's relation. A single permittivity is a mean over directions, and the single index and the reflectance follow from the mean electronic permittivity. The principal indices are listed lowest first, and the birefringence is their spread.", "Tensors have x along a and y in the plane of a and b, and a Born tensor is that of the atom at its site's listed position, with a row for each direction of the field. An element's sites are numbered in the structure's order.", "The structure's stability wasn't tested in HSE06.", "The remaining notes are on the crystal's structure and ground state.", "In our tests on compounds of Rh, Ir, Pd, Pt or Au with oxygen or a halogen, the gap in r²SCAN was typically 30 to 50% narrower than HSE06's, which may itself be too wide."], "structure": {"cell": {"a": 15.597, "b": 11.328, "c": 5.031, "beta": 107.85}, "sites": [["Ba", "2a", 0, 0, 0], ["Ba", "4i", 0.2773, 0, 0.2553], ["Pd", "2b", 0, 0.5, 0], ["Al", "4h", 0, 0.3651, 0.5], ["Al", "8j", 0.1357, 0.287, 0.1647], ["Al", "8j", 0.147, 0.14, 0.6605], ["O", "4i", 0.1066, 0, 0.5331], ["O", "4i", 0.436, 0, 0.5967], ["O", "8j", 0.0702, 0.3753, 0.8817], ["O", "8j", 0.0855, 0.2553, 0.4344], ["O", "8j", 0.138, 0.1518, 0.999], ["O", "8j", 0.2387, 0.3563, 0.3085]], "relaxed_in": "r²SCAN", "starting_structure": "a guess, made by putting other elements into another crystal's structure, and relaxing or resizing it with learned potentials"}, "values": {"electronic_permittivity": 3.18, "refractive_index": 1.78, "principal_refractive_indices": [1.759, 1.77, 1.818], "birefringence": 0.059, "reflectance_below_the_gap": 0.079, "electronic_polarisability_Å3_per_formula_unit": 42.5, "electronic_permittivity_tensor": [[3.1, 0, -0.04], [0, 3.13, 0], [-0.04, 0, 3.3]], "born_charges_e": [{"site": "Ba1", "mean": 2.75, "tensor": [[2.92, 0, 0.19], [0, 2.61, 0], [0.26, 0, 2.73]]}, {"site": "Ba2", "mean": 2.77, "tensor": [[3.03, 0, 0.17], [0, 2.31, 0], [0.33, 0, 2.96]]}, {"site": "Pd", "mean": 2.61, "tensor": [[2.17, 0, -0.45], [0, 2.58, 0], [-0.69, 0, 3.1]]}, {"site": "Al1", "mean": 2.92, "tensor": [[2.55, 0, -0.71], [0, 2.74, 0], [-0.62, 0, 3.47]]}, {"site": "Al2", "mean": 2.67, "tensor": [[2.65, -0.27, 0.41], [-0.33, 2.86, -0.37], [0.06, -0.07, 2.49]]}, {"site": "Al3", "mean": 2.7, "tensor": [[2.63, -0.16, -0.07], [-0.21, 2.82, -0.07], [-0.04, -0.06, 2.65]]}, {"site": "O1", "mean": -1.97, "tensor": [[-1.59, 0, -0.12], [0, -2.34, 0], [-0.12, 0, -1.97]]}, {"site": "O2", "mean": -1.83, "tensor": [[-1.41, 0, -0.18], [0, -1.23, 0], [-0.14, 0, -2.85]]}, {"site": "O3", "mean": -1.74, "tensor": [[-1.71, 0.7, -0.05], [0.73, -1.78, 0.03], [0.18, -0.08, -1.73]]}, {"site": "O4", "mean": -1.94, "tensor": [[-1.87, 0.42, 0.27], [0.49, -2.05, 0.25], [0.15, 0.36, -1.89]]}, {"site": "O5", "mean": -2.04, "tensor": [[-1.83, 0.28, 0.13], [0.17, -2.25, -0.15], [0.14, -0.17, -2.04]]}, {"site": "O6", "mean": -1.94, "tensor": [[-2.43, -0.15, -0.21], [0.02, -1.64, -0.04], [-0.12, -0.09, -1.74]]}]}, "ground_state": {"method": "r²SCAN", "program": "dft", "energy_above_hull_meV_per_atom": 0, "magnetic_order": "none"}, "run_times": {"this_property": ["HSE06 single point (34 atoms, 12 k-points): 21 s on 16 vCPUs (AMD EPYC).", "HSE06 DFPT permittivity and Born charges with their ground state (34 atoms, 12 k-points, further k-points of its own for the field's response): 77 s on 32 vCPUs (AMD EPYC).", "Together these used 47 vCPU-minutes."]}}